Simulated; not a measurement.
{"fragment": "CHCHCH", "formula": "C3H3", "covered_by": "Si*, 15 in the cell, or 13.0 a nm²", "face": "NiSi(111)", "about": "Part of a network of reactions for the thermal atomic layer deposition of NiSi on itself. The slab was cut from the crystal at rev-vdW-DF2's lattice (a = 5.156, b = 3.364, c = 5.600 Å), and is 8.2 Å thick, with its lowest 57% of atoms held and Ni and Si outermost. In rev-vdW-DF2 it had the lowest surface energy, by only 1 to 3%, of 39 endings of 9 low-index faces that aren't polar, each in its smallest cell, at chemical potentials midway between those of the film's equilibria with its two neighbouring solids. In rev-vdW-DF2's tests of this slab with Cl, CO and an adatom, a finer k-mesh than the energies' moved an energy of adsorption by up to 0.01 eV (0.8%), a wider cell (where the site was the same) by 0.009 eV (0.7%), and more held layers by 0.03 eV (2.3%), where the percentages are of those energies' mean size.", "method": "Plane-wave PAW DFT in our DFT code. rev-vdW-DF2 made the structures and vibrations, from starts that learned potentials proposed, and r²SCAN+rVV10, optB88-vdW and RPBE are single points on those structures. optB88-vdW is close kin to rev-vdW-DF2, so their agreement shows little. RPBE has no dispersion, so it binds large fragments too weakly, to the slab and to each other. A star marks what is adsorbed. Energies are electronic, with no zero-point energy unless they say so. PET-MAD ran with D3 dispersion. The slab is Ni42Si48, with its lowest 51 atoms held, in a cell of 1.16 nm² by 27.5 Å, with a dipole correction. Its k-mesh is 2×2 shifted for structures and 3×3 shifted for energies, which are extrapolated from a Gaussian smearing of 0.2 eV. Each energy had a search for lower electronic states. rev-vdW-DF2's also tested for a magnet, and the other methods have spin only where it found one. In a bond or a structure the slab's atoms are marked (s) and the layer's (l), and z is from the slab's highest atom under the layer alone. Atoms count as bonded within 1.22 times the sum of their covalent radii plus 0.1 Å, and hollows of different stacking aren't told apart. Wavenumbers are with the slab held still, so by the reduced mass the stretch of a bond to one of its atoms is too low, by up to about half where that atom is much the lighter. The layer is held still too, so the stretch of a heavy atom's bond to one of its light atoms can be several times too low. The layer serves as the surface. Its atoms stay near their places in the lowest arrangement found in which all touch the slab, and none of the slab's moves by over about 1.8 Å. Each energy is taken against that layer alone. Whatever the equation names is added to the whole layer. Whether such a layer would form, or last at a process's temperature, isn't tested here.", "the_layer_alone_in_rev-vdW-DF2": {"copies_by_their_bonds": {"Si to 2 Si": 6, "Si to 2 Ni and 1 Si": 3, "Si to 1 Ni and 2 Si": 3, "Si to 1 Ni and 1 Si": 3}, "contacts_of_bonding_length_between_copies": {"Si–Si": 21}}, "known_errors": ["Against 9 binding energies of H, O and small molecules on Ru, Rh and Ir, derived from measurements, the mean absolute error was 0.33 eV (29% of the mean size) in rev-vdW-DF2, 0.49 (43%) in r²SCAN+rVV10, 0.33 (29%) in optB88-vdW and 0.29 (25%) in RPBE. In rev-vdW-DF2, all of them were too strong. RPBE's error is mostly that of NH₃ and two alkanes, which it binds too weakly or not at all. In rev-vdW-DF2, 7 differences between them of over 0.2 eV (0.61 on average) were 25% off, and 100% had the right sign. So rev-vdW-DF2 missed our pass mark (0.2 eV and 25%, with differences under 50% off and 85% right in sign). Trends between faces are barely tested. No measured case had a halogen, a precursor or a large ligand, or was on Mo or a compound.", "That check is of clean faces. Among spectators only two values were checked, water's binding among O on Ru and CO's barrier to burning among O on Rh (with 0.44 of a layer, against the measured 0.5), and the mean absolute error was 0.18 eV (20% of the mean size) in rev-vdW-DF2, 0.33 (37%) in r²SCAN+rVV10, 0.18 (21%) in optB88-vdW and 0.27 (30%) in RPBE. These are too few for a pass.", "A lower arrangement may exist. A fragment that is no step's reactant has seldom had such a start.", "Of 161 random states and tops on covered faces, a search twice as long from another seed found one lower by over 0.1 eV for 29 (18%), by 1.12 eV at most, and only a higher one for 25. It found one for 1 of the 2 that had none.", "In 14 random cases with no spin in the narrower cells, VASP's r²SCAN+rVV10 gave the saddles' heights over their two ends within 0.008 eV of this program's on average (1.0% of their mean size), and 0.04 eV at worst."], "search": "The learned potential PET-MAD relaxed 112 starts, and then 64 changes to the lowest. Another learned potential relaxed the lowest again, with more starts. DFT relaxed 2 of the proposed structures.", "reaction": "3 CH4(g) → CHCHCH* + 4.5 H2(g)", "its_energy_eV": {"covered": {"rev-vdW-DF2": 2.73, "r²SCAN+rVV10": 3.1, "optB88-vdW": 2.61, "RPBE": 3.7, "range": "1.09 eV, 36% of their mean size (0.49 eV without RPBE)", "signs": "agree"}, "clean": {"rev-vdW-DF2": 2.45, "r²SCAN+rVV10": 2.62, "optB88-vdW": 2.39, "RPBE": 3.35}}, "rise_from_the_clean_face_eV": {"rev-vdW-DF2": 0.29, "r²SCAN+rVV10": 0.48, "optB88-vdW": 0.22, "RPBE": 0.35, "range": "0.26 eV, 78% of their mean size (0.26 eV without RPBE)", "signs": "agree"}, "in_rev-vdW-DF2": {"bonded": "C to 1 Si; C to 2 Si", "bonded_on_the_clean_face": "C to 2 Si; C to 1 Si", "bonds_to_the_slab_Å": {"C1–Si(l)": [1.86], "C5–Si(l)": [1.92, 1.92]}, "own_bonds_Å": {"C1–H2": 1.1, "C1–C3": 1.35, "C3–H4": 1.1, "C3–C5": 1.48, "C5–H6": 1.1}, "bader_charge_e": -1.95, "bader_charges_e": {"C1": -0.75, "H2": 0.03, "C3": -0.02, "H4": 0.02, "C5": -1.27, "H6": 0.03}, "work_function_eV": {"the_layer_alone": 4.43, "with_it": 4.16}, "structure_Å": "C1 0.00 0.00 3.60; H2 -0.61 0.38 4.43; C3 1.30 -0.25 3.86; H4 1.66 -0.05 4.88; C5 2.37 -0.73 2.95; H6 3.27 -0.95 3.55; Si(l) -0.87 -0.31 1.99; Si(l) 2.30 -2.27 1.80; Si(l) 3.10 0.46 1.63"}, "run_times": ["a search for a fragment's layers with the learned potential PET-MAD (111 atoms): 1,681 s on 16 vCPUs (AMD EPYC).", "anneals by molecular dynamics, and relaxations with a learned potential, and not DFT (105 atoms): 44 s on one shared H100.", "relaxations with a learned potential, and not DFT, 2 runs (105 to 111 atoms): 4 to 28 s each on one shared H100.", "rev-vdW-DF2 relaxation of a slab in our DFT code, 6 runs (105 to 111 atoms): 53 to 472 s each on 16 vCPUs (AMD EPYC, Intel Xeon).", "rev-vdW-DF2 single point on a slab in our DFT code, with a search for lower electronic states, 4 runs (105 to 111 atoms): 46 to 800 s each on 16 vCPUs (AMD EPYC, Intel Xeon).", "a search for a fragment's poses with the learned potential PET-MAD (111 atoms): 729 s on 16 vCPUs (AMD EPYC).", "r²SCAN+rVV10 single point on a slab in our DFT code, with a search for lower electronic states, 2 runs (105 to 111 atoms): 355 to 594 s each on 16 vCPUs (Intel Xeon).", "optB88-vdW single point on a slab in our DFT code, with a search for lower electronic states, 2 runs (105 to 111 atoms): 65 to 111 s each on 16 vCPUs (AMD EPYC, Intel Xeon).", "RPBE single point on a slab in our DFT code, with a search for lower electronic states, 2 runs (105 to 111 atoms): 65 to 66 s each on 16 vCPUs (Intel Xeon).", "rev-vdW-DF2 force constants of an adsorbate by finite differences in our DFT code (111 atoms): 716 s on 16 vCPUs (AMD EPYC)."]}